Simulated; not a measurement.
{"formula": "Zr3Ni4Sb2As2", "space_group": "I-42m", "property": "relaxed structure and formation energy", "method": {"name": "r²SCAN", "program": "dft", "known_error": "On compounds other than oxides and halides in our tests, it missed measured formation enthalpies by 0.06 eV per atom and volumes by 1.6% on average. Its competing phases and elements may have used any of our builds. Put on one zero, their energies agreed within 0.13 meV per atom in nine of ten, but about one magnetic run in fifty ended in another state."}, "notes": ["A learned potential took the relaxation's first steps, and DFT finished it. No distortion of lower symmetry was looked for, except any that an order of spins or orbitals brings, so the crystal may be unstable against one.", "The values with spin–orbit coupling rest on a further run, with no atom moved. All the others leave it out.", "The hull is built from a list of measured and predicted phases of these elements, in the same method. Most of those were relaxed by a learned potential and then loosely by DFT, which in a few left the potential's cell as it was.", "In our tests the cohesive energies of 22 transition metals missed by 0.4 eV per atom on average, and a compound carries its elements' errors in proportion.", "A label such as Zr1 counts that element's sites, in the structure's order.", "Our list of phases has no other structure of this formula, so none was compared."], "caution": "Some of these results are doubtful; see the notes after them.", "structure": {"cell": {"a": 5.995, "c": 11.486}, "sites": [["Zr", "2a", 0, 0, 0], ["Zr", "4d", 0, 0.5, 0.25], ["Ni", "8i", 0.2433, 0.2433, 0.1225], ["Sb", "4e", 0, 0, 0.2653], ["As", "4c", 0, 0.5, 0]], "relaxed_in": "r²SCAN", "before_relaxation": {"source": "a calculated one from the Open Quantum Materials Database", "space_group": "I-42m", "cell": {"a": 6.038, "c": 11.543}, "sites": [["Zr", "2a", 0, 0, 0], ["Zr", "4d", 0, 0.5, 0.25], ["Ni", "8i", 0.2438, 0.2438, 0.122], ["Sb", "4e", 0, 0, 0.2656], ["As", "4c", 0, 0.5, 0]]}}, "values": {"formation_energy_eV_per_atom": -0.741, "energy_above_hull_meV_per_atom": 70, "cohesive_energy_eV_per_atom": 4.97, "band_gap_eV": 0.6, "gap_is_direct": false, "least_direct_gap_eV": 1.05, "density_g_per_cm3": 7.25, "volume_Å3_per_atom": 18.77, "magnetic_order": "none", "formation_energy_with_spin_orbit_eV_per_atom": -0.74, "band_gap_with_spin_orbit_eV": 0.59, "least_direct_gap_with_spin_orbit_eV": 1.0, "dimensions_of_bonding": 3, "is_polar": false, "nearest_neighbours_Å": {"Zr–Ni": 2.5, "Ni–Sb": 2.53, "Ni–As": 2.54}, "neighbours": {"Zr1": "4 Ni at 2.50 Å, 4 As at 3.00 Å and 2 Sb at 3.05 Å", "Zr2": "4 Ni at 2.58 Å, 2 As at 2.87 Å and 4 Sb at 3.00 Å", "Ni": "3 Zr (1 at 2.50 and 2 at 2.58 Å), 2 Sb at 2.53 and 2.64 Å and 2 As at 2.54 Å", "Sb": "4 Ni (2 at 2.53 and 2 at 2.64 Å) and 5 Zr (4 at 3.00 and 1 at 3.05 Å)", "As": "4 Ni at 2.54 Å and 4 Zr (2 at 2.87 and 2 at 3.00 Å)"}, "lowest_mixture_of_other_formulas": [{"formula": "Zr3Ni4Sb4", "space_group": "I-42m", "share_of_atoms": 0.5, "formation_energy_eV_per_atom": -0.731, "structure_is_from": "OQMD"}, {"formula": "Zr2Ni3As3", "space_group": "Pnma", "share_of_atoms": 0.312, "formation_energy_eV_per_atom": -0.861, "structure_is_from": "OQMD"}, {"formula": "Zr2NiAs2", "space_group": "P6_3/mmc", "share_of_atoms": 0.097, "formation_energy_eV_per_atom": -1.142, "structure_is_from": "the Materials Project"}, {"formula": "Zr3Ni7As4", "space_group": "C2/m", "share_of_atoms": 0.091, "formation_energy_eV_per_atom": -0.725, "structure_is_by_analogy": true}], "energy_above_that_mixture_meV_per_atom": 70}, "notes_on_the_results": {"notes": ["With a gap as narrow as this crystal's, r²SCAN can put the wrong valley lowest, as it does in Ge.", "Through its 4 As, Zr1 shares corners with 12 Zr (Zr–As–Zr 90 to 180°). Through its 2 As, Zr2 shares corners with 6 Zr (Zr–As–Zr 90 to 180°). That count leaves out Ni and Sb.", "The formation energy is relative to ω-Zr (lower in r²SCAN than its usual form), ferromagnetic fcc Ni, rhombohedral Sb and black As (not its usual form).", "No moments survive from a start with parallel spins.", "The band gap is indirect, from Γ to the zone-boundary point k = (0, 0, 1). The least direct gap lies at the zone-boundary point k = (0, 0, 1). Here k is in the reciprocal axes of the conventional cell.", "Without spin–orbit coupling, a narrow gap in r²SCAN of a compound of Sb, Te, Hg or Tl can be too wide as well as too narrow."]}, "run_times": {"relaxation_and_ground_state": ["The learned potential PET-OMat, first guess at the structure, which DFT may not use (11 atoms): 8 s on 4 vCPUs (Intel Xeon).", "r²SCAN single point, 4 runs (11 atoms): from 8 s (75 k-points) to 22 s (75 k-points, spin-polarised) on 4 vCPUs (AMD EPYC), summing to 66 s.", "r²SCAN relaxation (11 atoms, 5×5×5 k-mesh, 4 steps): 18 s on 4 vCPUs (AMD EPYC).", "r²SCAN single point with band energies, 2 runs (11 atoms, 147 k-points): 19 s (bands at 32 k-points) and 27 s (bands at 70 k-points) on 4 vCPUs (AMD EPYC).", "r²SCAN+SOC single point with band energies (11 atoms, 75 k-points, bands at 10 k-points): 15 s on 16 vCPUs (AMD EPYC).", "Together these used 13 vCPU-minutes."]}}